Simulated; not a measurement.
{"formula": "Rb2(SH)Br", "space_group": "P2_1/m", "property": "refractive index and optical absorption", "method": {"name": "r²SCAN+rVV10 by independent particles, moved to HSE06's gap, without excitons, local fields, phonons or spin–orbit coupling", "program": "dft", "known_error": "In our tests on 54 crystals with direct gaps over 1.2 eV, it missed the refractive index measured below the gap by 3% on average, while Abbe numbers were about a quarter too high, and absorption near the edge was often only half the measured."}, "notes": ["The remaining notes are on the crystal's structure and ground state.", "The gap in r²SCAN+rVV10 is typically 20 to 30% too narrow, by our tests."], "structure": {"cell": {"a": 6.83, "b": 5.034, "c": 9.215, "beta": 98.22}, "sites": [["Rb", "2e", 0.2207, 0.25, 0.3755], ["Rb", "2e", 0.2644, 0.25, 0.8928], ["H", "2e", 0.6302, 0.25, 0.7465], ["S", "2e", 0.7655, 0.25, 0.868], ["Br", "2e", 0.7208, 0.25, 0.367]], "relaxed_in": "r²SCAN+rVV10", "starting_structure": "a calculated one from the Alexandria database"}, "values": {"refractive_index_at_long_wavelengths": 1.64, "electronic_permittivity": 2.69, "refractive_index_at_589_nm": 1.67, "birefringence_at_long_wavelengths": 0.004, "birefringence_at_589_nm": 0.007, "abbe_number": 33, "onset_of_direct_absorption_at_1_per_μm_eV": 4.64, "onset_above_band_gap_eV": 0.09, "onset_of_direct_absorption_at_10_per_μm_eV": 5.8, "direct_absorption_at_589_nm_per_μm": 0, "efficiency_of_an_ideal_solar_cell_0.5_μm_thick_by_direct_absorption_percent": 0.0}, "ground_state": {"method": "r²SCAN+rVV10", "program": "dft", "energy_above_hull_meV_per_atom": 14, "magnetic_order": "none"}, "notes_on_the_results": {"notes": ["Every transition is moved up by 0.69 eV, which makes the least direct gap 4.54 eV, as in HSE06. That is also its band gap.", "The transition across r²SCAN+rVV10's least direct gap, at Γ, is allowed: its Kane energy 2|p|²/m is 1.27 eV, as a mean over polarisations. Another strong transition lies only 0.10 eV higher, and isn't counted.", "Some polarisation reaches 1 per μm at 4.56 eV, and at 5.43 eV all of them do, a spread of 0.87 eV. The first polarisation lies along b and the last at 47° from c, 90° apart.", "Up to 12 eV, the mean ε₂, smoothed by 0.1 eV, has peaks of 3.0 at 7.1 eV and 3.7 at 9.9 eV.", "The onsets share the error of HSE06's gap. In our tests on crystals other than halides to which it gave 4 to 6 eV, HSE06 missed 14 measured band gaps by 0.4 eV on average, nearly always too narrow, and 28 edges of absorption by as much, either way."]}, "run_times": {"this_property": ["HSE06 single point with band energies (10 atoms, 18 k-points, bands at 7 k-points): 11 s on 16 vCPUs (AMD EPYC).", "r²SCAN+rVV10 single point with independent-particle optics (10 atoms, 60 k-points, 30-point k-mesh for the optics, 87 bands, k·p interpolation between the k-points): 36 s on 4 vCPUs (AMD EPYC).", "r²SCAN+rVV10 single point with independent-particle optics (10 atoms, 60 k-points, 1 k-point for the optics, 27 empty bands): 25 s on 4 vCPUs (AMD EPYC).", "Together these used 7.0 vCPU-minutes."]}}